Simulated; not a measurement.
{"formula": "FeSbO4", "space_group": "I-4m2", "property": "electric field gradients and quadrupole couplings", "method": {"name": "r²SCAN+U (U = 2.5 eV on Fe)", "program": "dft", "known_error": "In our tests on 74 crystals, none a known magnet or with a U, 83 quadrupole couplings lay typically 10% from the measured ones, but small ones can be far off, and in four salts with nearly degenerate d orbitals Fe's Mössbauer splittings were mostly 1.6 to 3 times too large."}, "notes": ["The gradients are for atoms at rest. Vzz is the tensor's principal value of largest size. A coupling is the size of eQVzz/h, for the isotope's tabulated quadrupole moment Q (Stone, IAEA, INDC(NDS)-0833, 2021). A site's number counts its element's sites in the structure's order.", "Spin–orbit coupling is left out, which can move the gradients at and beside Sb. In our tests it moved some heavy elements' by next to nothing, and Bi's in Bi₂Se₃ by over half.", "The gradients are those of the magnetic state, whose order, uneven filling of the orbitals or slight distortion can give a site a gradient or an asymmetry that the structure's symmetry forbids. Where it makes a site's atoms differ, the largest is given. An NQR line leaves out the hyperfine field of that order, which would split it.", "The remaining notes are on the crystal's structure and ground state.", "In our tests on oxides, the gap in r²SCAN with a U missed measured ones by 0.5 eV on average, and was about as often too wide as too narrow.", "r²SCAN+U can choose the wrong magnetic order, or give one to a crystal that really has none."], "caution": "The crystal's structure or ground state is in some doubt; see the notes after the results.", "values": {"sites": {"Fe": {"Vzz_1e21_V_per_m2": 2.1, "asymmetry": 0.0}, "Sb": {"Vzz_1e21_V_per_m2": -12.5, "asymmetry": 0.0, "Vzz_axis": "along c (towards a neighbouring O)", "isotope": "121Sb", "quadrupole_coupling_size_MHz": 165, "highest_NQR_line_MHz": 49.4}, "O1": {"Vzz_1e21_V_per_m2": 10.4, "asymmetry": 0.79, "isotope": "17O", "quadrupole_coupling_size_MHz": 6.44, "highest_NQR_line_MHz": 1.76}, "O2": {"Vzz_1e21_V_per_m2": -8.94, "asymmetry": 0.61, "isotope": "17O", "quadrupole_coupling_size_MHz": 5.53, "highest_NQR_line_MHz": 1.56}}}, "structure": {"cell": {"a": 3.884, "c": 9.873}, "sites": [["Fe", "2a", 0, 0, 0], ["Sb", "2c", 0, 0.5, 0.25], ["O", "4e", 0, 0, 0.2108], ["O", "4f", 0, 0.5, 0.0517]], "relaxed_in": "r²SCAN+U (U = 2.5 eV on Fe)", "starting_structure": "a calculated one from the Alexandria database"}, "ground_state": {"method": "r²SCAN+U", "program": "dft", "energy_above_hull_meV_per_atom": 48, "magnetic_order": "antiferromagnetic"}, "notes_on_the_results": {"notes": ["By Löwdin's projections, Sb's p orbital along the axis of Vzz holds 0.57 electrons, and the two across it 0.58 each on average. These counts move charge from anions to cations, so they compare only between sites with like neighbours, and to about 0.03 electron. In our tests an imbalance of under 0.2 electron followed the gradient poorly.", "The remaining notes are on the crystal's structure and ground state.", "The crystal lies 48 meV per atom above another structure of this formula, one from the Materials Project in space group I4_1md."]}, "run_times": {"this_property": ["r²SCAN+U single point with electric field gradients (12 atoms, 300 k-points, spin-polarised): 25 s on 16 vCPUs (AMD EPYC).", "r²SCAN+U single point (12 atoms, 300 k-points, spin-polarised): 24 s on 16 vCPUs (AMD EPYC).", "Together these used 13 vCPU-minutes."]}}